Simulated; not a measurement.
{"material": "amorphous ZrO₂", "defect": "Ni in place of Zr", "method": "These results are calculated by density functional theory, in the hybrid HSE06 unless a key names another functional. The film is modelled by 6 periodic cells, with no surface, which were chosen from 12 for a low energy and a wide gap. First the learned potential PET-MAD-S 1.6 quenched them from the melt at about 70 K/ps, with springs to keep hot anions from pairing. r²SCAN then aged each by keeping whichever of over 100 local disturbances lowered it, and r²SCAN+rVV10 relaxed it to zero stress. Plain r²SCAN then relaxed its atoms once more. Each site is a random Zr atom of a cell. The film only relaxes about the defect, and isn't melted or annealed with it, so an impurity that was there during growth may be bonded otherwise. Our plane-wave PAW DFT code relaxed each charge at fixed volume and spin, first in r²SCAN (500 eV) from distorted starts and from the neighbouring charges' structures, and then in HSE06 (450 eV) from the best of those, and at some sites also from the bond that two holes make in the cell with nothing added, at Γ. Spin–orbit coupling and zero-point motion are left out. Charged cells have Kumagai and Oba's correction, and vertical levels that of Gake et al., both in our own code, with the film's dielectric constants from perturbation theory in r²SCAN, at Γ in one to three of its cells. A carrier that is trapped away from the defect gets a point charge of its own, even in a neutral cell. Where such a neutral has one pair and no spin, the defect's point charge is shifted by the dipole of the ions' moves. With a distant carrier the correction is rough, and can be off by more than the error stated below.", "known_error": "In our tests, mostly on vacancies, H and main-group guests in oxides and nitrides, a site's thermodynamic level in HSE06 moved by 0.05 eV in VASP at the same structures (root mean square), by 0.2 in a cell four times as large, and by 0.2 with 60% more starts, which moved a mean of six sites by 0.1. Most hardly moved, and a few by 1 eV or more. Those starts moved HSE06's vertical levels by 0.4 eV, and formation energies in both HSE06 and r²SCAN by 0.2, apart from two sites in Si₃N₄. Where we compared them, HSE06's gaps of such cells lay from about 1.5 eV under measured ones (SiO₂ and AlN) to about 1 over (Nb₂O₅), so whether a level near an edge is in a real film's gap isn't settled.", "check_against_measurements": "In HSE06, eleven vertical levels in amorphous oxides were 0.9 eV from measured absorption, photoemission and detrapping energies (root mean square), which misses our bar of 0.6, though an absorption also has the attraction that these leave out. The error in a change was 1.2 eV, against 2.1 for predicting none. HSE06's thermodynamic levels in two silicate glasses failed against redox potentials in melts: under 80% of pairs were in order, and changes were worse than predicting none. A melt compensates each charge and these cells don't, and the errors follow the defect's charge, by about 1 eV for each unit.", "definitions": "A level is the Fermi level at which two relaxed charges are equal in energy, whatever barrier lies between them. A vertical level keeps the atoms of its first charge, and has no attraction between electron and hole. Each method's edges are its own highest filled and lowest empty levels of the same cell with nothing added. They can be tail states, and they and the film's own traps can lie on the miscoordinated atoms that a fast quench leaves. U is the level at which a charge gains an electron less that at which it loses one. It is given only at sites where every carrier is on or beside the defect, and the spin on the Ni changes in both steps with no bond between anions made or broken, so its mean needn't be the difference of the mean levels. A carrier counts as spread if under about half of it lies in a sphere of 15 atoms' volume. So small a cell can't hold a shallow, hydrogen-like state. A state with no unpaired electron is spin-restricted. Some vertical levels' final states were also tried with two unpaired electrons, of parallel or opposed spins, and the lowest that is on or beside the defect counts. Each method has its own state of each charge, which is the lowest that it found before any correction, except that one with a spread carrier has to be 0.7 eV lower to count, and one with a carrier trapped elsewhere 0.5 eV. Charges that weren't tried can be lower, as the film itself can trap further carriers. A bond is any contact within 0.45 Å of the covalent radii's sum that no third atom bridges at over 80°. But two cations, or two anions, that have two N or O neighbours in common count as bonded only if they share a filled orbital near the gap. Formation energies have the Fermi level at the method's own valence edge, and exchange atoms with fcc Ni and ω-Zr. They leave out what the glass itself gained, where undoing the defect shows a gain. If the Ni held all the change, its formal valence would be the charge plus 4. An atom's spin or share is that in its Voronoi cell. Where a state lists contacts between the film's cations, two that have an N or O neighbour in common appear only if they share a filled orbital near the gap. A real bond can be missing from that list.", "charges_tried": ["+1", "0", "−1", "−2", "−3"], "site": "6 of 6", "place_angstrom": [8.59, 9.63, 7.56], "bonds_of_the_Zr_that_was_there_in_r2scan": "O at 2.02, O at 2.03, O at 2.10, O at 2.15, O at 2.20, O at 2.27, O at 2.29 Å", "the_host_cells_atoms_by_number_of_bonds_in_r2scan": {"O": {"2": 3, "3": 46, "4": 23}, "Zr": {"5": 1, "6": 15, "7": 19, "8": 1}}, "structure_before_relaxing_made_from_the_r2scan_host": {"lattice_angstrom": [[10.994, 0.081, 0.074], [0.081, 10.905, 0.126], [0.074, 0.126, 11.398]], "positions_angstrom": {"O1": [4.86, 6.27, 2.72], "O2": [1.33, 9.78, 9.16], "O3": [1.56, 4.63, 2.19], "O4": [8.63, 9.08, 5.44], "O5": [1.15, 8.59, 0.86], "O6": [3.17, 3.55, 7.18], "O7": [1.29, 1.63, 1.76], "O8": [3.25, 0.79, 4.55], "O9": [8.78, 1.88, 11.35], "O10": [1.94, 6.89, 8.3], "O11": [4.23, 0.2, 7.14], "O12": [4.74, 4.0, 4.58], "O13": [1.36, 8.25, 5.72], "O14": [10.68, 7.02, 3.38], "O15": [9.12, 9.49, 0.29], "O16": [6.85, 5.17, 5.95], "O17": [9.93, 2.84, 2.06], "O18": [4.96, 5.86, 8.53], "O19": [7.55, 9.6, 9.31], "O20": [2.74, 5.62, 5.71], "O21": [7.05, 10.8, 6.62], "O22": [7.15, 7.21, 10.56], "O23": [6.08, 8.7, 4.34], "O24": [2.41, 1.27, 8.63], "O25": [8.53, 10.79, 3.04], "O26": [8.61, 3.41, 7.22], "O27": [5.68, 0.13, 3.44], "O28": [7.58, 5.42, 1.07], "O29": [0.25, 1.06, 4.26], "O30": [7.29, 3.99, 10.38], "O31": [9.87, 10.48, 9.27], "O32": [3.7, 9.11, 5.3], "O33": [3.99, 8.4, 8.26], "O34": [10.1, 6.32, 1.08], "O35": [4.88, 6.81, 5.82], "O36": [9.74, 4.17, 11.08], "O37": [2.22, 6.03, 0.09], "O38": [5.79, 3.35, 7.77], "O39": [5.4, 1.76, 5.48], "O40": [8.26, 4.4, 3.23], "O41": [3.13, 10.69, 11.05], "O42": [10.56, 3.95, 4.82], "O43": [4.65, 7.76, 10.76], "O44": [3.84, 3.52, 2.21], "O45": [0.65, 4.57, 8.17], "O46": [1.56, 3.14, 10.99], "O47": [7.77, 1.54, 8.84], "O48": [0.28, 0.12, 0.01], "O49": [0.97, 2.34, 6.91], "O50": [8.19, 2.13, 5.07], "O51": [9.76, 0.25, 6.69], "O52": [10.43, 7.45, 10.1], "O53": [6.68, 10.76, 0.66], "O54": [9.17, 5.47, 8.89], "O55": [4.88, 5.27, 11.4], "O56": [10.93, 6.08, 6.26], "O57": [7.51, 7.74, 2.2], "O58": [3.2, 4.48, 9.71], "O59": [2.13, 3.36, 4.54], "O60": [9.99, 8.19, 7.39], "O61": [2.49, 6.91, 3.2], "O62": [8.65, 6.5, 4.8], "O63": [4.62, 2.54, 10.69], "O64": [10.85, 9.64, 4.29], "O65": [10.77, 2.22, 9.39], "O66": [2.59, 9.57, 2.97], "O67": [6.43, 2.47, 2.07], "O68": [5.2, 10.3, 9.78], "O69": [3.85, 0.82, 1.68], "O70": [1.78, 10.8, 6.7], "O71": [5.13, 8.7, 1.71], "O72": [6.96, 8.06, 7.41], "Zr73": [1.81, 3.17, 8.94], "Zr74": [4.86, 4.76, 6.45], "Zr75": [8.81, 6.31, 2.68], "Zr76": [0.59, 2.77, 3.28], "Zr77": [10.78, 2.15, 0.3], "Zr78": [8.27, 11.0, 10.63], "Zr79": [2.06, 10.68, 1.35], "Zr80": [4.85, 0.69, 11.36], "Zr81": [5.99, 8.37, 9.26], "Zr82": [1.09, 4.3, 6.12], "Zr83": [8.92, 3.3, 9.26], "Zr84": [1.01, 6.73, 1.73], "Zr85": [5.31, 10.55, 5.5], "Zr86": [2.97, 1.64, 6.38], "Zr87": [1.74, 10.13, 4.79], "Zr88": [10.83, 6.56, 8.28], "Zr89": [9.38, 0.24, 4.6], "Zr90": [4.16, 8.17, 3.35], "Zr91": [8.58, 4.17, 5.24], "Zr92": [4.9, 2.08, 3.3], "Zr93": [6.91, 7.29, 5.61], "Zr94": [7.09, 1.93, 6.89], "Zr95": [8.93, 6.11, 10.81], "Zr96": [6.99, 9.75, 2.47], "Zr97": [0.28, 0.51, 7.99], "Zr98": [10.95, 9.33, 10.79], "Zr99": [10.35, 7.87, 5.25], "Zr100": [8.01, 3.36, 1.32], "Zr101": [3.33, 10.3, 8.94], "Zr102": [2.94, 4.11, 0.49], "Zr103": [3.01, 7.53, 6.56], "Zr104": [3.26, 4.99, 3.58], "Zr105": [5.44, 4.09, 9.67], "Zr106": [3.37, 6.56, 9.74], "Zr107": [5.81, 6.78, 0.9], "Ni108": [8.59, 9.63, 7.56]}}, "gap_in_hse06_ev": 5.24, "gap_in_r2scan_ev": 4.07, "levels": [{"charges": "+1/0", "above_valence_edge_in_hse06_ev": 1.38, "below_conduction_edge_in_hse06_ev": 3.86, "above_valence_edge_in_r2scan_ev": 0.06, "notes_on_hse06": ["Here a carrier lies mainly on the film's atoms beyond the defect's first neighbours at charge +1 and 0, in a trap that the film has anyway or that the defect made."]}, {"charges": "0/−1", "above_valence_edge_in_hse06_ev": 1.61, "below_conduction_edge_in_hse06_ev": 3.63, "above_valence_edge_in_r2scan_ev": 0.99, "notes_on_hse06": ["Here a carrier lies mainly on the film's atoms beyond the defect's first neighbours at charge 0, in a trap that the film has anyway or that the defect made."]}, {"charges": "−1/−2", "above_valence_edge_in_hse06_ev": 1.9, "below_conduction_edge_in_hse06_ev": 3.34, "above_valence_edge_in_r2scan_ev": 1.65}, {"charges": "−2/−3", "above_valence_edge_in_hse06_ev": 4.58, "below_conduction_edge_in_hse06_ev": 0.66, "above_valence_edge_in_r2scan_ev": 3.74}], "vertical_levels": [{"from_charge": "−1", "to_charge": "0", "above_valence_edge_in_hse06_ev": 0.02, "below_conduction_edge_in_hse06_ev": 5.22}, {"from_charge": "−1", "to_charge": "−2", "above_valence_edge_in_hse06_ev": 3.24, "below_conduction_edge_in_hse06_ev": 2.0}, {"from_charge": "−2", "to_charge": "−1", "above_valence_edge_in_hse06_ev": 0.68, "below_conduction_edge_in_hse06_ev": 4.56}, {"from_charge": "−3", "to_charge": "−2", "above_valence_edge_in_hse06_ev": 2.65, "below_conduction_edge_in_hse06_ev": 2.59}], "u_by_charge_in_hse06_ev": {"−2": 2.68}, "states_in_hse06": [{"charge": "+1", "unpaired_electrons": 1, "carriers": "some trapped elsewhere in the film", "lowest_of_the_charges_tried_at_fermi_levels": "below 1.38 eV", "formation_energy_in_r2scan_ev": 9.32, "correction_included_in_hse06_ev": 0.0, "bonds_of_the_added_Ni": "O at 1.84, O at 1.86, O at 1.97, O at 2.03, O at 2.04, O at 2.20 Å", "new_bonds_between_anions": ["O39–O50 at 1.45 Å"], "atoms_with_most_spin": [{"atom": "Ni108", "spin": 0.94}], "trapped_pairs": [{"what": "two holes, in a new bond", "mainly_on": [{"atom": "O39", "from_the_added_atom_angstrom": 4.8, "bonds": "O at 1.45, Zr at 2.19, Zr at 2.26, Zr at 2.82 Å"}, {"atom": "O50", "from_the_added_atom_angstrom": 4.1, "bonds": "O at 1.45, Zr at 2.22, Zr at 2.28, Zr at 2.31 Å"}]}], "other_minima": [{"uncorrected_energy_over_this_in_hse06_ev": 1.03, "unpaired_electrons": 1}, {"uncorrected_energy_over_this_in_hse06_ev": 1.29, "unpaired_electrons": 1, "carriers": "on or beside the defect"}, {"uncorrected_energy_over_this_in_hse06_ev": 1.36, "unpaired_electrons": 3}, {"uncorrected_energy_over_this_in_hse06_ev": 1.49, "unpaired_electrons": 1, "carriers": "on or beside the defect"}, {"uncorrected_energy_over_this_in_hse06_ev": 1.58, "unpaired_electrons": 3}, {"uncorrected_energy_over_this_in_hse06_ev": 1.8, "unpaired_electrons": 3, "carriers": "on or beside the defect"}], "unpaired_electrons_tried_in_either_method": [1, 3, 5], "starts": {"HSE06": 7, "r²SCAN": 19}, "largest_force_ev_per_angstrom": 0.026, "relaxed_positions_of_atoms_that_moved_over_0.15_angstrom": {"O4": [8.5, 9.01, 5.47], "O8": [3.77, 1.07, 4.67], "O12": [4.67, 3.79, 4.6], "O13": [1.31, 8.14, 5.81], "O18": [4.85, 5.72, 8.36], "O19": [7.76, 9.73, 9.01], "O21": [6.92, 10.94, 6.41], "O22": [7.22, 7.38, 10.56], "O25": [8.54, 10.62, 3.1], "O27": [5.83, 0.24, 3.48], "O29": [0.13, 0.89, 4.29], "O31": [10.08, 10.72, 9.56], "O35": [4.79, 6.75, 5.63], "O38": [5.79, 3.19, 7.64], "O39": [6.98, 2.62, 4.99], "O47": [7.84, 1.66, 8.97], "O48": [0.41, 0.12, 0.09], "O50": [8.3, 2.03, 5.01], "O51": [9.51, 0.11, 6.82], "O60": [9.82, 8.11, 7.38], "O63": [4.72, 2.44, 10.51], "O64": [10.75, 9.46, 4.38], "O67": [6.45, 2.49, 1.84], "O70": [1.68, 10.84, 6.57], "O72": [6.83, 8.15, 7.32], "Zr76": [0.45, 2.63, 3.38], "Zr81": [6.11, 8.54, 9.23], "Zr83": [9.01, 3.41, 9.3], "Zr86": [2.82, 1.64, 6.38], "Zr87": [1.61, 9.91, 4.81], "Zr89": [9.3, 0.01, 4.69], "Zr91": [8.43, 4.24, 5.21], "Zr92": [4.96, 2.12, 3.09], "Zr94": [7.31, 1.85, 7.1], "Zr99": [10.26, 7.72, 5.35], "Ni108": [8.31, 9.45, 7.25]}}, {"charge": "0", "unpaired_electrons": 2, "carriers": "some trapped elsewhere in the film", "lowest_of_the_charges_tried_at_fermi_levels": "above 1.38 eV and below 1.61 eV", "formation_energy_in_r2scan_ev": 9.38, "correction_included_in_hse06_ev": 0.08, "bonds_of_the_added_Ni": "O at 1.99, O at 2.04, O at 2.05, O at 2.14, O at 2.15, O at 2.24 Å", "new_bonds_between_anions": ["O39–O50 at 1.45 Å"], "atoms_with_most_spin": [{"atom": "Ni108", "spin": 1.74}], "trapped_pairs": [{"what": "two holes, in a new bond", "mainly_on": [{"atom": "O39", "from_the_added_atom_angstrom": 4.8, "bonds": "O at 1.45, Zr at 2.18, Zr at 2.26, Zr at 2.85 Å"}, {"atom": "O50", "from_the_added_atom_angstrom": 4.1, "bonds": "O at 1.45, Zr at 2.22, Zr at 2.29, Zr at 2.33 Å"}]}], "other_minima": [{"uncorrected_energy_over_this_in_hse06_ev": 0.53, "unpaired_electrons": 0, "carriers": "on or beside the defect"}, {"uncorrected_energy_over_this_in_hse06_ev": 0.87, "unpaired_electrons": 2, "carriers": "on or beside the defect"}, {"uncorrected_energy_over_this_in_hse06_ev": 1.31, "unpaired_electrons": 0}], "unpaired_electrons_tried_in_either_method": [0, 2, 4], "starts": {"HSE06": 4, "r²SCAN": 12}, "largest_force_ev_per_angstrom": 0.035, "relaxed_positions_of_atoms_that_moved_over_0.15_angstrom": {"O4": [8.5, 8.94, 5.34], "O8": [3.77, 1.06, 4.67], "O12": [4.67, 3.78, 4.59], "O13": [1.32, 8.12, 5.8], "O18": [4.84, 5.7, 8.33], "O19": [7.67, 9.74, 9.15], "O21": [6.94, 10.94, 6.37], "O22": [7.21, 7.34, 10.57], "O27": [5.82, 0.24, 3.48], "O29": [0.14, 0.84, 4.3], "O30": [7.28, 4.07, 10.25], "O31": [10.06, 10.71, 9.56], "O35": [4.78, 6.74, 5.56], "O38": [5.83, 3.18, 7.63], "O39": [6.99, 2.61, 5.0], "O47": [7.86, 1.66, 8.98], "O50": [8.32, 2.03, 5.0], "O51": [9.53, 0.28, 6.81], "O63": [4.74, 2.43, 10.51], "O64": [10.77, 9.44, 4.37], "O67": [6.45, 2.5, 1.85], "O72": [6.75, 8.08, 7.34], "Zr76": [0.43, 2.57, 3.41], "Zr81": [6.11, 8.53, 9.24], "Zr83": [9.01, 3.42, 9.31], "Zr86": [2.82, 1.63, 6.39], "Zr87": [1.61, 9.9, 4.82], "Zr89": [9.25, -0.08, 4.7], "Zr91": [8.44, 4.24, 5.22], "Zr92": [4.94, 2.12, 3.08], "Zr94": [7.39, 1.82, 7.08], "Zr99": [10.25, 7.71, 5.34], "Ni108": [8.36, 9.48, 7.3]}}, {"charge": "−1", "unpaired_electrons": 1, "carriers": "on or beside the defect", "lowest_of_the_charges_tried_at_fermi_levels": "above 1.61 eV and below 1.90 eV", "formation_energy_in_r2scan_ev": 10.37, "correction_included_in_hse06_ev": 0.19, "bonds_of_the_added_Ni": "O at 1.82, O at 1.89, O at 1.93, O at 1.94, O at 2.11, O at 2.19 Å", "atoms_with_most_spin": [{"atom": "Ni108", "spin": 0.95}], "other_minima": [{"uncorrected_energy_over_this_in_hse06_ev": 0.37, "unpaired_electrons": 3}], "unpaired_electrons_tried_in_either_method": [1, 3], "starts": {"HSE06": 2, "r²SCAN": 14}, "largest_force_ev_per_angstrom": 0.021, "relaxed_positions_of_atoms_that_moved_over_0.15_angstrom": {"O18": [4.86, 5.75, 8.4], "O19": [7.78, 9.6, 9.01], "O25": [8.5, 10.7, 3.18], "O31": [10.04, 10.76, 9.56], "O60": [9.79, 8.15, 7.38], "O63": [4.72, 2.46, 10.6], "O72": [6.81, 7.99, 7.33], "Zr78": [8.26, 10.96, 10.49], "Zr81": [6.11, 8.47, 9.21], "Ni108": [8.35, 9.42, 7.22]}}, {"charge": "−2", "unpaired_electrons": 2, "carriers": "on or beside the defect", "lowest_of_the_charges_tried_at_fermi_levels": "above 1.90 eV and below 4.58 eV", "formation_energy_in_r2scan_ev": 12.02, "correction_included_in_hse06_ev": 0.51, "bonds_of_the_added_Ni": "O at 2.01, O at 2.03, O at 2.04, O at 2.07, O at 2.15, O at 2.15 Å", "atoms_with_most_spin": [{"atom": "Ni108", "spin": 1.73}], "unpaired_electrons_tried_in_either_method": [0, 2], "starts": {"HSE06": 1, "r²SCAN": 13}, "largest_force_ev_per_angstrom": 0.042, "relaxed_positions_of_atoms_that_moved_over_0.15_angstrom": {"O4": [8.58, 8.96, 5.32], "O18": [4.87, 5.76, 8.4], "O19": [7.69, 9.64, 9.16], "O29": [0.13, 1.01, 4.34], "O31": [10.02, 10.75, 9.57], "O51": [9.71, 0.16, 6.81], "O72": [6.83, 7.99, 7.36], "Zr76": [0.5, 2.65, 3.37], "Zr81": [6.11, 8.48, 9.23], "Zr89": [9.27, 0.09, 4.76], "Ni108": [8.41, 9.45, 7.3]}}, {"charge": "−3", "unpaired_electrons": 1, "carriers": "on or beside the defect", "lowest_of_the_charges_tried_at_fermi_levels": "above 4.58 eV", "formation_energy_in_r2scan_ev": 15.77, "correction_included_in_hse06_ev": 0.84, "bonds_of_the_added_Ni": "O at 1.96, O at 1.98, O at 1.99, O at 2.19 Å", "atoms_with_most_spin": [{"atom": "Ni108", "spin": 0.98}], "other_minima": [{"uncorrected_energy_over_this_in_hse06_ev": 0.15, "unpaired_electrons": 3, "carriers": "some trapped elsewhere in the film"}], "unpaired_electrons_tried_in_either_method": [1, 3], "starts": {"HSE06": 2, "r²SCAN": 14}, "largest_force_ev_per_angstrom": 0.008, "relaxed_positions_of_atoms_that_moved_over_0.15_angstrom": {"O1": [4.8, 6.29, 2.58], "O3": [1.73, 4.81, 2.03], "O4": [8.49, 8.79, 5.58], "O6": [3.21, 3.39, 7.11], "O8": [2.27, 1.0, 4.44], "O11": [4.17, 0.02, 7.08], "O13": [1.34, 8.03, 5.69], "O14": [10.69, 6.86, 3.43], "O16": [6.86, 5.37, 6.21], "O17": [10.04, 2.68, 2.19], "O18": [4.91, 5.77, 8.35], "O21": [7.2, 11.11, 6.08], "O25": [8.3, 10.71, 3.31], "O26": [8.83, 3.45, 7.36], "O27": [5.47, 0.01, 3.39], "O29": [-0.21, 0.71, 4.39], "O30": [7.33, 4.26, 10.19], "O31": [10.01, 10.73, 9.55], "O35": [4.78, 6.75, 5.54], "O36": [9.73, 4.18, 11.28], "O37": [2.21, 6.14, -0.04], "O38": [5.87, 3.25, 7.65], "O39": [4.72, 1.5, 5.2], "O40": [8.49, 4.46, 3.25], "O42": [10.52, 3.65, 4.94], "O45": [0.81, 4.59, 8.17], "O47": [7.77, 1.69, 9.05], "O50": [7.62, 2.76, 5.2], "O51": [9.49, 0.7, 6.84], "O54": [9.36, 5.43, 9.02], "O56": [10.6, 5.81, 6.33], "O59": [2.02, 3.55, 4.41], "O60": [10.2, 8.18, 7.4], "O63": [4.8, 2.49, 10.54], "O64": [10.64, 9.39, 4.44], "O67": [6.56, 2.47, 2.16], "O70": [1.63, 10.63, 6.76], "O72": [6.21, 8.64, 7.1], "Zr76": [0.59, 2.28, 3.61], "Zr81": [6.02, 8.53, 9.19], "Zr83": [9.01, 3.33, 9.43], "Zr85": [5.4, 10.42, 5.55], "Zr86": [2.93, 1.48, 6.33], "Zr87": [1.5, 10.02, 4.82], "Zr89": [9.04, -0.2, 4.96], "Zr91": [8.65, 4.38, 5.41], "Zr94": [7.47, 1.93, 7.02], "Zr97": [0.14, 0.54, 7.95], "Zr99": [10.26, 7.64, 5.37], "Zr100": [8.2, 3.37, 1.52], "Zr105": [5.5, 4.08, 9.53], "Ni108": [8.34, 8.85, 7.56]}}]}